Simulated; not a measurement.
{"formula": "AgHg2InSe4", "space_group": "I-42m", "property": "surface energy and work function", "of": {"face": "(1 1 0)", "termination": "half a plane of Hg2Se2, with AgInSe2 at 2.16 Å beneath it as cut"}, "method": {"name": "r²SCAN+rVV10 on a slab", "program": "dft", "known_error": "In our r²SCAN tests, work functions were 0.2 eV too low on average and up to 0.7 (37 faces of 16 crystals), and five elements' mean surface energies within 21% of measurement; compounds' are untested."}, "notes": ["The surface stress is rough: in our test on one face of a metal, it went from 0.8 to 1.9 N/m with the mesh and the thickness.", "The cut leaves half of one plane on each side, and a face that ends in a whole plane can have very different values.", "The cut breaks 7.7 Hg–Se (2.67 Å) and 3.8 Ag–Se (2.63 Å) bonds per nm², for the two new faces together.", "The slab is bare and stoichiometric. A learned potential (PET-OMat) chose its cut and starting positions, from which r²SCAN+rVV10 relaxed it. A reconstruction may have been missed, and no other thickness was tried.", "The values leave out spin–orbit coupling.", "The remaining notes are on the crystal's structure and ground state.", "r²SCAN+rVV10 puts Cu's and Ag's filled d levels too high, so such a compound's gap is typically 0.6 to 1.1 eV too narrow, and can close."], "caution": "Some of these results are doubtful; see the notes after them.", "values": {"surface_energy_J_per_m2": 0.41, "work_function_eV": null, "tensile_surface_stress_averaged_over_directions_N_per_m": 0.4, "outer_atoms_move_out_from_slab_middle_A": {"Se": 0.16, "Hg": -0.99}}, "structure": {"cell": {"a": 6.132, "c": 12.042}, "sites": [["Ag", "2a", 0, 0, 0], ["Hg", "4d", 0, 0.5, 0.25], ["In", "2b", 0, 0, 0.5], ["Se", "8i", 0.2482, 0.2482, 0.3787]], "relaxed_in": "r²SCAN+rVV10", "starting_structure": "a calculated one from the Alexandria database", "slab": {"atoms": 24, "thickness_A": 13.0, "surface_cell": {"a": 7.42, "b": 7.42, "gamma": 108.5}}}, "ground_state": {"method": "r²SCAN+rVV10", "program": "dft", "energy_above_hull_meV_per_atom": 13, "magnetic_order": "none"}, "notes_on_the_results": {"notes": ["The crystal has next to no gap, but the slab has one of 0.96 eV, and its Fermi level is taken at the middle of that. So its levels are unreliable, and aren't given as values.", "Relaxing moves Hg atoms by up to 1.3 Å, so the values are of a face that has rearranged, and may no longer end as it was cut.", "Another cut of this face gives 0.39 J/m², as the mean of its two sides."]}, "run_times": {"this_property": ["The learned potential PET-OMat, first guess at the structure, which DFT may not use (8 atoms): 8 s on 4 vCPUs (Intel Xeon).", "The learned potential PET-OMat, screening and relaxations of candidate slabs, 3 runs (at most 112 atoms): from 30 s (1 face) to 5.0 min (13 faces) on 16 vCPUs, summing to 7.0 min.", "r²SCAN+rVV10 relaxation in a fixed cell, 4 runs (cell with vacuum): from 40 s (24 atoms, 36 k-points, 5 steps) to 3.5 min (48 atoms, 18 k-points, 9 steps) on 16 vCPUs (AMD EPYC), summing to 6.5 min.", "r²SCAN+rVV10 single point, 7 runs: from 34 s (8 atoms, 891 k-points) to 1.8 min (48 atoms, 36 k-points, cell with vacuum) on 16 vCPUs, summing to 7.0 min.", "r²SCAN+rVV10 single point with band energies, 3 runs (24 atoms, cell with vacuum): from 54 s (64 k-points, bands at 13 k-points) to 2.1 min (64 k-points, bands at 20 k-points) on 16 vCPUs (AMD EPYC), summing to 4.1 min.", "Together these used 6.6 vCPU-hours.", "These runs were for 4 cuts of its faces together."]}}